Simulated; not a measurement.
{"formula": "K2PtPaO6", "space_group": "Fm-3m", "property": "relaxed structure and formation energy", "method": {"name": "r²SCAN", "program": "dft", "known_error": "On compounds of Pa to Cm in our tests, with or without rVV10, it missed over 50 measured formation enthalpies by 0.07 to 0.08 eV per atom and 147 volumes by 2.2% on average. Its competing phases and elements may have used any of our builds. Put on one zero, their energies agreed within 0.13 meV per atom in nine of ten, but about one magnetic run in fifty ended in another state."}, "notes": ["A learned potential took the relaxation's first steps, and DFT finished it. No distortion of lower symmetry was looked for, except any that an order of spins or orbitals brings, so the crystal may be unstable against one.", "The values with spin–orbit coupling rest on a further run, with no atom moved. All the others leave it out. With Pa to Cm we haven't tested the coupling's effect on the formation energy against measurement, and it can differ much between functionals and between programs.", "The hull is built from a list of measured and predicted phases of these elements, in the same method. Most of those were relaxed by a learned potential and then loosely by DFT, which in a few left the potential's cell as it was.", "In our tests the cohesive energies of 22 transition metals missed by 0.4 eV per atom on average, and a compound carries its elements' errors in proportion.", "In our tests the cohesive energies of Th to Cm missed by up to 1 eV per atom.", "The states at the Fermi level are averaged over about 0.1 eV.", "The formation energy is relative to bcc K, fcc Pt, tetragonal Pa and O₂ molecules.", "Our list of phases has no other structure of this formula, so none was compared.", "Few compounds of Pa have been made, so a missing competing phase is likelier than usual.", "Protactinium has no stable isotope, so this crystal is radioactive."], "values": {"formation_energy_eV_per_atom": -2.166, "energy_above_hull_meV_per_atom": 12, "cohesive_energy_eV_per_atom": 5.25, "band_gap_eV": 0.0, "states_at_fermi_level_per_eV_per_atom": 0.45, "unenhanced_sommerfeld_coefficient_mJ_per_K2_per_mol_of_atoms": 1.07, "density_g_per_cm3": 7.09, "volume_Å3_per_atom": 14.05, "magnetic_order": "none", "formation_energy_with_spin_orbit_eV_per_atom": -2.201, "band_gap_with_spin_orbit_eV": 0.0, "states_at_fermi_level_with_spin_orbit_per_eV_per_atom": 0.37, "dimensions_of_bonding": 3, "is_polar": false, "nearest_neighbours_Å": {"Pt–O": 1.97, "Pa–O": 2.15, "K–O": 2.92}, "neighbours": {"K": "12 O at 2.92 Å [KO₁₂ cuboctahedron]", "Pt": "6 O at 1.97 Å [PtO₆ octahedron]", "Pa": "6 O at 2.15 Å [PaO₆ octahedron]", "O": "1 Pt at 1.97 Å, 1 Pa at 2.15 Å and 4 K at 2.92 Å"}, "shortest_distances_of_other_pairs_Å": {"K–Pt": 3.57, "K–Pa": 3.57}, "lowest_mixture_of_other_formulas": [{"formula": "KPaO3", "space_group": "Pm-3m", "share_of_atoms": 0.5, "formation_energy_eV_per_atom": -3.368, "structure_is_from": "the Materials Project"}, {"formula": "K2Pt3O7", "space_group": "Pnma", "share_of_atoms": 0.4, "formation_energy_eV_per_atom": -1.0, "structure_is_by_analogy": true}, {"formula": "KO2", "space_group": "P2_1/c", "share_of_atoms": 0.1, "formation_energy_eV_per_atom": -0.941, "structure_is_from": "the Materials Project"}], "energy_above_that_mixture_meV_per_atom": 12}, "structure": {"cell": {"a": 8.253}, "sites": [["K", "8c", 0.25, 0.25, 0.25], ["Pt", "4a", 0, 0, 0], ["Pa", "4b", 0.5, 0.5, 0.5], ["O", "24e", 0.2393, 0, 0]], "relaxed_in": "r²SCAN", "before_relaxation": {"source": "a calculated one from the Alexandria database", "space_group": "Fm-3m", "cell": {"a": 8.338}, "sites": [["K", "8c", 0.25, 0.25, 0.25], ["Pt", "4a", 0, 0, 0], ["Pa", "4b", 0.5, 0.5, 0.5], ["O", "24e", 0.2407, 0, 0]]}}, "notes_on_the_results": {"notes": ["Through its 6 O, Pt shares corners with 6 Pa. Through its 6 O, Pa shares corners with 6 Pt. That count leaves out K.", "Weak moments appear on a coarse mesh of k-points, but not on the finest."]}, "run_times": {"relaxation_and_ground_state": ["The learned potential PET-MAD, first guess at the structure, which DFT may not use (10 atoms): 12 s on 4 vCPUs (AMD EPYC).", "r²SCAN single point, 19 runs: from 8 s (10 atoms, 5×5×5 k-mesh, spin-polarised, light settings) to 64 s (20 atoms, 64 k-points, spin-polarised, light settings) on 4 vCPUs (Intel Xeon), summing to 5.7 min.", "r²SCAN single point (40 atoms, 64 k-points, spin-polarised, light settings): 28 s on 16 vCPUs (Intel Xeon).", "r²SCAN relaxation (10 atoms, 7×7×7 k-mesh, spin-polarised, 5 steps): 7 s on 16 vCPUs (AMD EPYC).", "r²SCAN single point with band energies (10 atoms, 7×7×7 k-mesh, bands at 68 k-points): 16 s on 4 vCPUs (Intel Xeon).", "r²SCAN single point with density of states (10 atoms, 5×5×5 k-mesh, 10×10×10 k-mesh for the density of states): 18 s on 4 vCPUs (Intel Xeon).", "r²SCAN+SOC single point with density of states (10 atoms, 5×5×5 k-mesh, 10×10×10 k-mesh for the density of states): 14 s on 16 vCPUs (Intel Xeon).", "Together these used 39 vCPU-minutes."]}}